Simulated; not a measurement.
{"formula": "LaHfFe10", "space_group": "Pmmm", "property": "electric field gradients and quadrupole couplings", "method": {"name": "r²SCAN", "program": "dft", "known_error": "In our tests on 74 crystals, none a known magnet or with a U, 83 quadrupole couplings lay typically 10% from the measured ones, but small ones can be far off, and in four salts with nearly degenerate d orbitals Fe's Mössbauer splittings were mostly 1.6 to 3 times too large."}, "notes": ["The gradients are for atoms at rest. Vzz is the tensor's principal value of largest size. A coupling is the size of eQVzz/h, for the isotope's tabulated quadrupole moment Q (Stone, IAEA, INDC(NDS)-0833, 2021). A site's number counts its element's sites in the structure's order.", "Spin–orbit coupling is left out, which can move the gradients at and beside Hf. In our tests it moved some heavy elements' by next to nothing, and Bi's in Bi₂Se₃ by over half.", "The gradients are those of the magnetic state, whose order, uneven filling of the orbitals or slight distortion can give a site a gradient or an asymmetry that the structure's symmetry forbids. Where it makes a site's atoms differ, the largest is given. An NQR line leaves out the hyperfine field of that order, which would split it.", "The remaining notes are on the crystal's structure and ground state.", "r²SCAN puts the magnetic metals Cr, Fe and Co too low in energy beside many of their compounds, so one that has been made can seem unstable, most of all where that element is among its competing phases.", "r²SCAN can give a metal moments that are too large, or that the real one lacks, and can choose the wrong order."], "caution": "Some of these results are doubtful; see the notes after them.", "structure": {"cell": {"a": 4.004, "b": 4.992, "c": 8.802}, "sites": [["La", "1a", 0, 0, 0], ["Hf", "1g", 0, 0.5, 0.5], ["Fe", "1d", 0.5, 0, 0.5], ["Fe", "1f", 0.5, 0.5, 0], ["Fe", "2q", 0, 0, 0.3418], ["Fe", "2r", 0, 0.5, 0.1779], ["Fe", "4v", 0.5, 0.2562, 0.2645]], "relaxed_in": "r²SCAN", "starting_structure": "a guess, made by putting other elements into a structure that a learned potential had relaxed, and scaling its cell"}, "values": {"sites": {"La": {"Vzz_1e21_V_per_m2": -12.4, "asymmetry": 0.45, "Vzz_axis": "along c (towards a neighbouring Fe)", "isotope": "139La", "quadrupole_coupling_size_MHz": 62.0, "highest_NQR_line_MHz": 13.0}, "Hf": {"Vzz_1e21_V_per_m2": 24.5, "asymmetry": 0.17, "isotope": "177Hf", "quadrupole_coupling_size_MHz": 1998, "highest_NQR_line_MHz": 427}, "Fe1": {"Vzz_1e21_V_per_m2": 6.68, "asymmetry": 0.9}, "Fe2": {"Vzz_1e21_V_per_m2": 7.7, "asymmetry": 0.81}, "Fe3": {"Vzz_1e21_V_per_m2": -7.24, "asymmetry": 0.01}, "Fe4": {"Vzz_1e21_V_per_m2": -8.74, "asymmetry": 0.02}, "Fe5": {"Vzz_1e21_V_per_m2": 7.08, "asymmetry": 0.7}}}, "ground_state": {"method": "r²SCAN", "program": "dft", "energy_above_hull_meV_per_atom": 135, "magnetic_order": "ferrimagnetic"}, "notes_on_the_results": {"notes": ["At Hf, Fe1, Fe2, Fe3, Fe4 and Fe5, a coarser mesh of k-points may change the gradient by up to a quarter, or by 0.04 × 10²¹ V/m² where it is small.", "Where the asymmetry is near 1, Vzz's sign and axis say little."]}, "run_times": {"this_property": ["r²SCAN single point with electric field gradients, 2 runs (12 atoms, spin-polarised): 72 s (504 k-points) and 3.4 min (990 k-points) on 16 vCPUs."]}}